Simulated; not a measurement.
{"subject": "Segregation of Ni to the coincidence interface of Mo(110) with N-terminated wurtzite AlN(000-1)", "series": ["Guests at the coincidence interface of Mo(110) with N-terminated wurtzite AlN(000-1), in which the guest changes", "Ni at the interfaces of Mo (bcc), in which the other material or the faces that meet changes"], "method": "Plane-wave PAW r²SCAN, at a cutoff of 510 eV, with no spin–orbit coupling, zero-point energy or entropy. The periodic cell has 152 sites and one guest for every 0.84 nm² of the interface, 8.2 Å from its images. Its size is fixed, and its second interface, whose atoms are held, is 13.3 Å away across the Mo. The learned potential PET-MAD proposed forms at the interface from 27 starts. r²SCAN relaxed 7 of those forms, mostly the likeliest to be lowest. The perfect crystal, in a cell of 128 sites, was searched likewise. The starts had the guest both on sites and in holes, and an atom that it replaces goes to the perfect crystal. A guest beside a vacancy wasn't tried, and a large one may lie lower there. Nor was it tried on the sites of the AlN or inside that, where it may lie lower. Relaxations ran to 0.015 eV/Å, looser than the program's default, on 5 k-points with a Gaussian smearing of 0.25 eV. Each energy is a single point on 30 k-points, at a smearing of 0.15 eV, with a search for lower electronic states, extrapolated to no smearing. In those the program solves a few k-points and interpolates to the rest, which isn't its default, and the search's trials take a coarser mesh. The other cells' meshes are about as dense. The other methods are such single points on r²SCAN's lowest structures, scaled to their own volume of Mo: PBEsol (480 eV, lengths × 0.9932) and RPBE (480 eV, lengths × 1.008). Neighbours are an element's atoms up to 1.25 times as far as its nearest. A segregation energy is a form's energy less that of the guest's lowest form in the perfect crystal, so a negative one means that the interface binds it. Whether the guest would dissolve or precipitate isn't tested.", "known_errors": "In our tests on 6 cases at interfaces, twice the area moved the lowest segregation energy by 0.04 eV on average (8% of the mean size, and at most 0.11 eV), and the change in the work of separation by 0.07 eV on average (8% of the mean size, and at most 0.18 eV). Harder searches on other potentials found a form over 0.05 eV lower, in the bulk or at the interface, in none of 20 random cases, and on the faces in 4 of 20. None of those tests had a compound wire or SiO2. ", "lab_check": "Too few measurements could be compared to pass or fail our segregation energies at interfaces. Against the only one, a loosely measured enthalpy at Al's interface with Al₂O₃, r²SCAN bound the guest too weakly, by 57% of the measured size.", "clean_interface": {"method": "r²SCAN", "surface_cells_of_wire_and_partner": [6, 5], "angle_between_their_shortest_lattice_vectors_deg": 19.5, "wire_strain_percent": 0, "partner_principal_strains_percent": [1.4, -0.6], "wire_thickness_A": 13.3, "partner_thickness_A": 10.4, "wire_atoms_in_a_full_layer": 12, "wire_atoms_added_at_the_interface": 0, "wires_outer_layers": [{"atoms": 12, "spacing_from_the_partners_first_layer_A": 2.01}], "pairs_across_the_interface": {"Mo-Al": {"shortest_A": 2.73, "within_3.3_A": {"pairs_per_nm2": 21.4, "mean_A": 2.97}}, "Mo-N": {"shortest_A": 2.14, "within_2.7_A": {"pairs_per_nm2": 21.4, "mean_A": 2.39}}}, "work_of_separation_J_m2": 4.03, "work_of_parting_one_layer_within_the_wire_J_m2": 5.54, "found_by": "learned potentials' searches over translations and the number of the wire's atoms, with the lowest forms relaxed in r²SCAN. The orientation and termination were chosen, and the interface was kept sharp."}, "in_the_perfect_crystal": [{"form": "in place of Mo", "r²SCAN": {"site_without_the_guest": {"neighbours": "14 Mo at a mean 2.91 Å", "Voronoi_volume_A3": 15.6}, "guest_to_neighbours_A": {"Mo": [2.73, 2.73, 2.73, 2.73, 2.73, 2.74, 2.74, 2.74, 3.09, 3.09, 3.1, 3.1, 3.1, 3.1]}, "guest_Voronoi_volume_A3": 15.5, "largest_move_of_the_host_A": 0.06, "guest_Bader_charge_e": -0.45, "guest_Hirshfeld_moment_muB": 0.0}, "PBEsol": {"guest_Hirshfeld_moment_muB": 0.0}, "RPBE": {"guest_Hirshfeld_moment_muB": 0.0}}], "at_the_interface": [{"form": "in place of Mo, 1.0 Å from the plane", "such_places_per_nm2": 2.37, "r²SCAN": {"site_without_the_guest": {"neighbours": "2 N at a mean 2.50 Å, 10 Mo at a mean 2.88 Å and 2 Al at a mean 3.09 Å", "Voronoi_volume_A3": 14.8}, "guest_off_that_site_A": 0.31, "guest_to_neighbours_A": {"Mo": [2.47, 2.48, 2.71, 2.82, 2.84, 2.84, 2.89, 2.9, 2.94, 3.01], "N": [2.7, 2.82], "Al": [2.91]}, "guest_Voronoi_volume_A3": 14.9, "largest_move_of_the_host_A": 0.24, "guest_Bader_charge_e": -0.36, "guest_Hirshfeld_moment_muB": 0.0, "segregation_energy_eV": -1.02}, "PBEsol": {"guest_Hirshfeld_moment_muB": 0.0}, "RPBE": {"guest_Hirshfeld_moment_muB": 0.0}}, {"form": "in place of Mo, 1.0 Å from the plane", "such_places_per_nm2": 2.37, "r²SCAN": {"site_without_the_guest": {"neighbours": "2 N at a mean 2.47 Å, 9 Mo at a mean 2.85 Å and 1 Al at a mean 2.73 Å", "Voronoi_volume_A3": 14.8}, "guest_off_that_site_A": 0.37, "guest_to_neighbours_A": {"Mo": [2.43, 2.51, 2.66, 2.75, 2.76, 2.8, 2.81, 2.88, 3.03], "N": [2.8, 2.86, 3.38], "Al": [2.89]}, "guest_Voronoi_volume_A3": 14.8, "largest_move_of_the_host_A": 0.2, "guest_Bader_charge_e": -0.4, "guest_Hirshfeld_moment_muB": 0.0, "segregation_energy_eV": -0.93}}, {"form": "in place of Mo, 1.0 Å from the plane", "such_places_per_nm2": 2.37, "r²SCAN": {"site_without_the_guest": {"neighbours": "1 N at a mean 2.19 Å, 9 Mo at a mean 2.84 Å and 3 Al at a mean 3.22 Å", "Voronoi_volume_A3": 15.1}, "guest_to_neighbours_A": {"N": [2.03], "Mo": [2.57, 2.57, 2.71, 2.85, 2.86, 2.91, 2.99, 2.99, 3.19]}, "guest_Voronoi_volume_A3": 14.9, "largest_move_of_the_host_A": 0.11, "guest_Bader_charge_e": -0.22, "guest_Hirshfeld_moment_muB": 0.0, "segregation_energy_eV": -0.93}}, {"form": "in place of Mo, 1.0 Å from the plane (the tightest site)", "such_places_per_nm2": 2.37, "r²SCAN": {"site_without_the_guest": {"neighbours": "2 N at a mean 2.46 Å, 10 Mo at a mean 2.87 Å and 1 Al at a mean 2.76 Å", "Voronoi_volume_A3": 14.7}, "guest_off_that_site_A": 0.35, "guest_to_neighbours_A": {"Mo": [2.45, 2.46, 2.69, 2.76, 2.78, 2.85, 2.9, 2.9, 3.03], "N": [2.76, 2.87, 3.4], "Al": [2.92]}, "guest_Voronoi_volume_A3": 14.9, "largest_move_of_the_host_A": 0.14, "guest_Bader_charge_e": -0.41, "guest_Hirshfeld_moment_muB": 0.0, "segregation_energy_eV": -0.89}}, {"form": "in place of Mo, 1.0 Å from the plane", "such_places_per_nm2": 2.37, "r²SCAN": {"site_without_the_guest": {"neighbours": "1 N at a mean 2.14 Å and 10 Mo at a mean 2.88 Å", "Voronoi_volume_A3": 15.0}, "guest_to_neighbours_A": {"N": [2.01], "Mo": [2.61, 2.69, 2.76, 2.77, 2.88, 2.89, 2.93, 2.94, 3.25]}, "guest_Voronoi_volume_A3": 15.0, "largest_move_of_the_host_A": 0.12, "guest_Bader_charge_e": -0.18, "guest_Hirshfeld_moment_muB": 0.0, "segregation_energy_eV": -0.82}}, {"form": "in place of Mo, 1.0 Å from the plane", "such_places_per_nm2": 2.37, "r²SCAN": {"site_without_the_guest": {"neighbours": "2 N at a mean 2.58 Å, 10 Mo at a mean 2.89 Å and 3 Al at a mean 3.22 Å", "Voronoi_volume_A3": 15.0}, "guest_to_neighbours_A": {"N": [2.38], "Mo": [2.55, 2.55, 2.6, 2.73, 2.79, 2.83, 2.99, 3.05, 3.13], "Al": [3.04, 3.26, 3.78]}, "guest_Voronoi_volume_A3": 15.0, "largest_move_of_the_host_A": 0.08, "guest_Bader_charge_e": -0.27, "guest_Hirshfeld_moment_muB": 0.0, "segregation_energy_eV": -0.72}}, {"form": "in place of Mo, 3.2 Å from the plane (the roomiest site)", "such_places_per_nm2": 2.37, "r²SCAN": {"site_without_the_guest": {"neighbours": "14 Mo at a mean 2.90 Å", "Voronoi_volume_A3": 15.6}, "guest_to_neighbours_A": {"Mo": [2.67, 2.72, 2.72, 2.73, 2.75, 2.75, 2.76, 2.77, 2.93, 2.96, 3.07, 3.09, 3.15, 3.18]}, "guest_Voronoi_volume_A3": 15.3, "largest_move_of_the_host_A": 0.13, "guest_Bader_charge_e": -0.45, "guest_Hirshfeld_moment_muB": 0.0, "segregation_energy_eV": -0.09}}], "lowest_form": {"segregation_energy_eV": {"r²SCAN": -1.02, "PBEsol": -0.93, "RPBE": -0.96}, "agreement": "The methods agree on the sign. In r²SCAN, PBEsol and RPBE the interface binds the guest. They span 0.09 eV, or 9% of the largest."}, "cohesion": {"method": "The cell is parted between its two materials by 13 Å of vacuum, with a dipole correction, and relaxed. The change in the work of separation is the guest's energy on the faces less that in its lowest form at the interface (Rice and Wang's measure), so a positive one strengthens it and a negative one embrittles it. This is ideal brittle parting, with no plasticity, and it matters only as far as the guest gathers there. r²SCAN relaxed 6 of the potential's forms on the faces. The two materials stay joined at the cell's second interface.", "lab_check": "This sort missed its lab check, of the sign of a guest's effect on adhesion. With the guest in the lowest form that counted on either face, r²SCAN (in some cases r²SCAN+rVV10) had the right sign in 12 of 13 cases where it lowers a measured adhesion, and in 6 of 11 where it raises one (3 of 11 before we found values on oxides' faces unsound, and stopped counting them). With the guest kept on the wire's face those were 9 of 13 and 9 of 11. Most of the measurements are loose, and a bare face can be far more reactive than a real one.", "doubts": ["Some of these results are doubtful; see the notes after them."], "with_the_guest_on_the_face_of_the_wire": {"form": "in place of Mo, 0.2 Å beneath the outermost plane of the face of Mo", "r²SCAN": {"site_without_the_guest": {"neighbours": "10 Mo at a mean 2.87 Å"}, "guest_to_neighbours_A": {"Mo": [2.53, 2.53, 2.77, 2.77, 2.78, 2.78, 2.9, 2.9, 3.11, 3.11]}, "largest_move_of_the_host_A": 0.06, "guest_Bader_charge_e": -0.55, "guest_Hirshfeld_moment_muB": 0.0, "change_in_work_function_eV": -0.05, "segregation_energy_eV": -0.82}, "PBEsol": {"guest_Hirshfeld_moment_muB": 0.0}, "RPBE": {"guest_Hirshfeld_moment_muB": 0.0}, "change_in_work_of_separation_eV_per_guest": {"r²SCAN": 0.2, "PBEsol": 0.16, "RPBE": 0.16}}, "with_the_guest_on_the_face_of_the_other_material": {"form": "added, 1.2 Å beyond the outermost plane of the face of AlN", "r²SCAN": {"guest_to_neighbours_A": {"N": [2.0, 2.01, 2.02], "Al": [2.51, 2.52, 2.53]}, "largest_move_of_the_host_A": 0.25, "guest_Bader_charge_e": 0.94, "guest_Hirshfeld_moment_muB": 1.6, "change_in_work_function_eV": -0.62}, "PBEsol": {"guest_Hirshfeld_moment_muB": 1.47}, "RPBE": {"guest_Hirshfeld_moment_muB": 1.49}}, "notes_on_the_results": {"doubts": ["In r²SCAN, PBEsol and RPBE, on the faces, the cell without the guest is magnetic, and the guest can change its moments."]}}, "structure": {"about": "The lowest form at the interface, relaxed in r²SCAN, in Å, from the guest outwards. The interface is normal to z.", "cell": [[-2.729, 7.718, 0.0], [-10.914, 0.0, 0.0], [-1.044, -0.661, 23.784]], "atoms": "Ni 0.00 0.00 0.00; Mo 0.90 1.29 -1.90; Mo -0.89 -1.34 -1.90; N -1.35 -0.77 2.20; Mo -2.70 0.05 0.28; N 1.54 0.89 2.19; Mo 2.81 0.02 0.29; Mo -1.06 2.62 0.32; Mo 1.11 -2.60 0.33; Mo -1.82 1.26 -1.85; Mo 1.85 -1.29 -1.83; Al -0.32 0.79 2.78; Mo 1.64 2.42 0.33; Mo -1.66 -2.49 0.37; N 1.42 -2.24 2.41; N -1.24 2.37 2.41; Al -0.37 -2.26 2.92; Al 2.36 -0.69 2.91; Mo 0.01 -0.02 -4.10; Mo -3.59 -1.29 -1.83; Mo 3.63 1.25 -1.84; Mo 0.03 3.85 -1.89; Al -3.12 -0.74 2.92; Al 2.43 2.41 2.96; Mo -3.77 2.63 0.30; N -3.98 0.82 2.19; N -1.27 -3.81 2.29; Mo 3.75 -2.69 0.32; N 4.16 -0.66 2.22; N -0.33 0.82 4.73; Al -3.04 2.37 2.94; Mo -2.72 -0.02 -4.11; Mo 2.75 -0.03 -4.10; Mo -0.91 2.55 -4.13; Mo 0.93 -2.60 -4.12; Mo 2.75 3.83 -1.89; Mo -4.39 -2.55 0.31; Mo -2.74 3.85 -1.89; Mo -4.56 1.28 -1.90; Mo 4.59 -1.33 -1.87; Mo 4.47 2.55 0.32; Mo 1.84 2.55 -4.10; Mo -1.82 -2.60 -4.11; N -4.05 -2.28 2.43; N -0.36 -2.24 4.80; Al 2.38 -3.79 2.93; N 2.39 -0.68 4.79; N 4.22 2.42 2.43; Mo -5.44 -0.05 0.32; Al -1.27 -0.69 5.39; Al 1.45 0.86 5.40; Al -3.07 -3.78 2.95; N -3.08 -0.68 4.80; N 2.38 2.40 4.83; Al -1.25 2.37 5.37; Al 1.46 -2.23 5.39; Mo -3.62 2.55 -4.10; Mo 3.64 -2.59 -4.09; N 4.17 -3.79 2.29; N -3.08 2.39 4.81; Al 5.08 -2.24 2.91; Mo 0.92 1.25 -6.34; Mo -0.90 -1.31 -6.34; Al -5.81 0.87 2.91; N 2.39 -3.78 4.82; Mo 4.56 2.55 -4.13; Mo -1.81 1.26 -6.34; Mo 1.83 -1.32 -6.33; Al -1.26 -3.78 5.42; Al -4.00 0.85 5.43; Mo 5.47 -0.02 -4.09; N -3.06 -3.77 4.84; Al 4.19 -0.68 5.41; Mo -5.45 3.85 -1.90; Al -4.01 -2.23 5.39; Al 4.20 2.40 5.41; N 5.08 -2.22 4.80; Mo 0.02 3.82 -6.33; Mo 3.65 1.25 -6.34; Mo -3.63 -1.32 -6.33; N -1.27 -0.68 7.28; N 1.44 0.86 7.30; N -5.79 0.84 4.80; N 1.46 -2.22 7.28; N -1.28 2.38 7.28; Al 4.18 -3.77 5.42; Mo -2.72 3.83 -6.34; Mo 2.74 3.83 -6.34; Mo -4.54 1.25 -6.35; Mo 4.55 -1.32 -6.34; Al -0.35 0.85 7.92; Mo 6.38 -2.60 -4.11; Al -0.34 -2.21 7.90; Al 2.38 -0.68 7.89; N -1.27 -3.76 7.31; N -4.01 0.86 7.31; N 4.19 -0.67 7.30; Al -3.07 -0.68 7.90; Mo 0.01 -0.03 -8.57; Al 2.37 2.41 7.90; N -4.00 -2.22 7.29; N 4.18 2.39 7.30; Al -3.08 2.41 7.91; Mo -0.89 2.52 -8.58; Mo 0.91 -2.62 -8.55; Mo 2.72 -0.03 -8.59; Mo -2.73 -0.04 -8.59; Al 2.37 -3.77 7.87; Mo -1.80 -2.60 -8.55; Mo 1.82 2.52 -8.57; Mo -5.45 3.82 -6.33; N 4.19 -3.76 7.30; Al -3.09 -3.77 7.88; Mo -3.63 2.52 -8.57; Mo 3.65 -2.60 -8.55; Al 5.11 -2.21 7.90; Al -5.81 0.86 7.92; N -0.35 0.86 9.83; N -0.33 -2.20 9.79; Mo 4.57 2.52 -8.58; N 2.40 -0.67 9.78; Mo 5.46 -0.03 -8.57; N -3.05 -0.67 9.78; N 2.36 2.43 9.80; N -3.09 2.43 9.80; Al -1.26 -0.69 10.47; Al 1.47 0.87 10.44; N 2.37 -3.78 9.76; Al 1.50 -2.23 10.42; Al -1.29 2.40 10.43; Mo -0.94 -1.40 -10.76; N -3.08 -3.78 9.76; Mo 1.77 -1.33 -10.72; Mo -1.83 1.20 -10.74; Mo 0.91 1.27 -10.85; Mo 6.37 -2.62 -8.56; Al -1.29 -3.72 10.41; Al -3.99 0.87 10.44; N 5.13 -2.20 9.79; Al 4.20 -0.69 10.47; Al -3.95 -2.23 10.42; Mo 0.05 3.87 -10.72; Mo 3.63 1.20 -10.74; Mo -3.68 -1.33 -10.72; N -5.80 0.86 9.83; Mo -2.69 3.79 -10.74; Mo 2.77 3.79 -10.74; Mo 4.51 -1.40 -10.76; Al 4.16 -3.72 10.41; Mo -4.55 1.27 -10.85; Mo -5.41 3.87 -10.72; Al -6.75 2.40 10.43"}, "run_times": ["relaxations with the learned potential PET-MAD, which propose the guest's sites, 3 runs (128 to 152 atoms): 122 to 167 s each on 16 vCPUs (AMD EPYC, Intel Xeon).", "r²SCAN relaxation, 3 runs (128 to 152 atoms): 151 to 630 s each on 8 vCPUs (AMD EPYC, AMD EPYC 9755, Intel Xeon).", "r²SCAN relaxation, 9 runs (128 to 152 atoms): 467 to 965 s each on 16 vCPUs (AMD EPYC, AMD EPYC 9755, Intel Xeon, Intel Xeon Platinum 8488C).", "r²SCAN single point, with a search for lower electronic states, in the DFT code, 3 runs (128 to 152 atoms): 35 to 108 s each on one H200.", "r²SCAN single point, with a search for lower electronic states, in the DFT code, 3 runs (128 to 153 atoms): 37 to 152 s each on one H100.", "PBEsol stresses of the perfect crystal, for its lattice, in the DFT code (1 atoms): 5 s on 16 vCPUs (AMD EPYC).", "PBEsol single point, with a search for lower electronic states, in the DFT code, 4 runs (128 to 153 atoms): 24 to 80 s each on one H100.", "PBEsol single point, with a search for lower electronic states, in the DFT code (128 atoms): 269 s on 16 vCPUs (AMD EPYC).", "RPBE stresses of the perfect crystal, for its lattice, in the DFT code (1 atoms): 4 s on 16 vCPUs (AMD EPYC).", "RPBE single point, with a search for lower electronic states, in the DFT code, 4 runs (128 to 153 atoms): 21 to 110 s each on one H100.", "RPBE single point, with a search for lower electronic states, in the DFT code (128 atoms): 164 s on 16 vCPUs (AMD EPYC).", "r²SCAN relaxation, in which at least one calculation stopped for want of memory, 7 runs: 242 to 460 s each on 8 vCPUs (AMD EPYC, AMD EPYC 9755).", "r²SCAN single point, with a search for lower electronic states, in the DFT code, 7 runs (152 atoms): 298 to 517 s each on 32 vCPUs (AMD EPYC, Intel Xeon).", "PBEsol single point, with a search for lower electronic states, in the DFT code, 2 runs (152 atoms): 22 to 72 s each on one H200.", "RPBE single point, with a search for lower electronic states, in the DFT code, 2 runs (152 atoms): 24 to 85 s each on one H200.", "r²SCAN relaxation (152 atoms): 31 s on one H200.", "r²SCAN relaxation, 7 runs (152 to 153 atoms): 37 to 73 s each on one H100."]}